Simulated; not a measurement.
{"formula": "WMoSeS3", "space_group": "P3m1", "property": "lattice thermal conductivity", "of": {"temperature_K": 300}, "method": {"name": "the phonons' Boltzmann equation with three-phonon, four-phonon and isotope scattering, and wave-like tunnelling between branches, on forces from r²SCAN+rVV10", "program": "The DFT code, phono3py 4.13 and FourPhonon 1.3, with our own scripts for the force constants", "known_error": "In our test of r²SCAN+rVV10 near 300 K on 14 crystals of layers or chains, and none of molecules, it was typically a factor of 1.4 from the measured value, and mostly too high."}, "notes": ["W and Mo are ordered here on sites with like surroundings, over which a real sample may mix them at random. The conductivity is the ordered model's. Scattering by disorder is left out, so the disordered alloy's may be several times lower, above all where it mixes unlike masses.", "The conductivity is a mean over directions, for the perfect lattice as it is at 0 K, whether or not that survives to this temperature.", "The force constants were fitted to the forces in 118 randomly displaced supercells, with Born charges found by perturbation theory with r²SCAN.", "Across weak bonds the value is the least sure: in three layered crystals, other random supercells moved it by 11 to 24%, and the ratio of the best direction to the worst by up to 37%.", "The strongest bonds set the cubic forces' share, which says little of a loosely held atom.", "The carriers' medians are weighted by the heat that each mode carries, and that of the free path needn't be the product of the other two. These medians follow whichever modes still carry the heat, so more scattering can raise them.", "The carriers' speed along a direction is only its part that way, and the figures that name no direction are of the mean.", "Branches are counted from the lowest at each wavevector.", "The phonons' mesh has 675 wavevectors, and a listed mode's share of the heat is that of all its equivalent wavevectors together. The modes nearest Γ also stand for the longer waves that the mesh misses, so their shares, and those of the lowest frequencies, depend on the mesh.", "The grains' walls are taken to scatter every phonon. The values by axis within one grain include tunnelling.", "An element's sites are numbered in the order in which the structure lists them.", "Wavevectors q are in the reciprocal axes of the conventional cell.", "The values leave out spin–orbit coupling."], "caution": "Some of these results are doubtful; see the notes after them.", "values": {"conductivity_W_per_m_K": 74, "conductivity_by_axis_W_per_m_K": {"a": 110, "b": 110, "c": 1.4}, "isotopically_pure_conductivity_W_per_m_K": 92, "conductivity_in_100_nm_grains_W_per_m_K": 24, "conductivity_by_axis_within_one_100_nm_grain_W_per_m_K": {"a": 36, "b": 36, "c": 0.4}, "frequency_below_which_heat_is_carried_in_100_nm_grains_cm-1": {"50%": 110, "90%": 162}, "percent_of_heat_by_the_lowest_three_branches_in_100_nm_grains": 25, "lattice_thermal_diffusivity_mm2_per_s": 39, "isochoric_heat_capacity_MJ_per_m3_K": 1.91, "heat_carriers": {"median_free_path_nm": 250, "median_speed_km_per_s": 3.0, "median_lifetime_ps": 55, "percent_of_heat_capacity_that_carries_half_the_heat": 5.3}, "heat_carriers_along_the_best_direction": {"median_speed_km_per_s": 2.6, "median_lifetime_ps": 55, "percent_of_heat_capacity_that_carries_half_the_heat": 3.4}, "heat_carriers_along_the_worst_direction": {"median_speed_km_per_s": 1.5, "median_lifetime_ps": 190, "percent_of_heat_capacity_that_carries_half_the_heat": 0.04}, "frequency_below_which_heat_is_carried_cm-1": {"50%": 96, "90%": 142}, "percent_of_heat_by_frequency_cm-1": {"0 to 60": 23, "60 to 80": 14, "80 to 100": 15, "100 to 120": 19, "120 to 140": 18, "140 to 160": 6, "over 160": 5}, "percent_of_heat_by_branch": {"1": 6, "2": 9, "3": 9, "4": 5, "5": 8, "6": 9, "7 to 36": 54}, "modes_that_carry_the_most_heat": [{"branch": 9, "at": "q = (0, 1/15, 1/3)", "equivalent_wavevectors": 6, "frequency_cm-1": 46, "speed_km_per_s": 5.2, "lifetime_ps": 95, "percent_of_heat": 1.2}, {"branch": 9, "at": "q = (1/15, 0, 1/3)", "equivalent_wavevectors": 6, "frequency_cm-1": 47, "speed_km_per_s": 5.1, "lifetime_ps": 91, "percent_of_heat": 1.1}, {"branch": 9, "at": "q = (1/15, 0, 0)", "equivalent_wavevectors": 6, "frequency_cm-1": 46, "speed_km_per_s": 4.3, "lifetime_ps": 90, "percent_of_heat": 1.1}, {"branch": 9, "at": "q = (1/15, 1/15, 1/3)", "equivalent_wavevectors": 12, "frequency_cm-1": 76, "speed_km_per_s": 4.8, "lifetime_ps": 48, "percent_of_heat": 0.9}, {"branch": 10, "at": "q = (2/15, 1/15, 1/3)", "equivalent_wavevectors": 12, "frequency_cm-1": 109, "speed_km_per_s": 3.9, "lifetime_ps": 77, "percent_of_heat": 0.8}, {"branch": 10, "at": "q = (2/15, 1/15, 0)", "equivalent_wavevectors": 12, "frequency_cm-1": 109, "speed_km_per_s": 3.8, "lifetime_ps": 76, "percent_of_heat": 0.8}, {"branch": 10, "at": "q = (1/15, 2/15, 1/3)", "equivalent_wavevectors": 12, "frequency_cm-1": 109, "speed_km_per_s": 3.9, "lifetime_ps": 75, "percent_of_heat": 0.8}, {"branch": 12, "at": "q = (1/15, 1/15, 1/3)", "equivalent_wavevectors": 12, "frequency_cm-1": 92, "speed_km_per_s": 5.8, "lifetime_ps": 42, "percent_of_heat": 0.8}], "heat_capacity_weighted_anharmonic_linewidth_percent_of_frequency": 0.19, "cubic_forces_at_classical_thermal_displacements_percent_of_harmonic": 12, "four_phonon_percent_of_heat_carrying_phonons_scattering": 3, "tunnelling_percent_of_conductivity": 0}, "structure": {"cell": {"a": 3.201, "c": 25.276}, "sites": [["W", "1a", 0, 0, 0], ["W", "1b", "1/3", "2/3", 0.2461], ["Mo", "1a", 0, 0, 0.4917], ["Mo", "1b", "1/3", "2/3", 0.7455], ["Se", "1a", 0, 0, 0.6784], ["Se", "1a", 0, 0, 0.8125], ["S", "1a", 0, 0, 0.1847], ["S", "1a", 0, 0, 0.3075], ["S", "1b", "1/3", "2/3", 0.0614], ["S", "1b", "1/3", "2/3", 0.4305], ["S", "1b", "1/3", "2/3", 0.5529], ["S", "1b", "1/3", "2/3", 0.9386]], "relaxed_in": "r²SCAN+rVV10", "starting_structure": "a calculated one from the Alexandria database"}, "ground_state": {"method": "r²SCAN+rVV10", "program": "dft", "energy_above_hull_meV_per_atom": 10, "magnetic_order": "none"}, "notes_on_the_results": {"notes": ["The conductivity would be 5% higher without four-phonon scattering, and 27% lower in the relaxation-time approximation.", "Our own correction for the longest sound waves, which phono3py's mesh samples poorly, gives 3% of the conductivity.", "By the fitted force constants, the lowest optical mode at Γ is 17 cm⁻¹, moving the atoms mostly perpendicular to c, with 38% of its kinetic energy on W (38% on W2), 30% on Se (15% on Se1 and 15% on Se2), 18% on Mo (18% on Mo2) and 13% on S; and the lowest mode of the waves that double the cell, at A, is 9 cm⁻¹, moving the atoms mostly perpendicular to c, with 58% of its kinetic energy on W (37% on W1 and 21% on W2), 20% on S and 14% on Se. Under 40 cm⁻¹ the fit can be off by tens of cm⁻¹, and can hide a weak instability. A mode can be low because its atoms are heavy, so these shares needn't show which atom is held most loosely.", "In its harmonic spectrum, by frozen waves, a mode at Γ or on the zone's boundary is too soft, beside the calculation's noise, to be sure of its frequency or that it's real.", "The remaining notes are on the crystal's structure and ground state.", "At its size, the gap in r²SCAN+rVV10 is typically 20 to 40% too narrow, by our tests, and can be under half the real one."]}, "run_times": {"this_property": ["Drawing of randomly displaced supercells: 2 s on 4 vCPUs (Intel Xeon).", "r²SCAN+rVV10 single point, 122 runs: from 6 s (36 atoms, 10 k-points) to 24 s (60 atoms, 15 k-points) on 16 vCPUs (AMD EPYC), summing to 26 min.", "r²SCAN DFPT permittivity and Born charges with their ground state (12 atoms, 144 k-points, further k-points of its own for the field's response): 33 s on 16 vCPUs (AMD EPYC).", "phono3py and FourPhonon, phonon Boltzmann transport with three-phonon scattering and randomly sampled four-phonon processes, after a fit of force constants to given forces (12 atoms, 675 three-phonon q-points): 7.5 min on 16 vCPUs (AMD EPYC).", "Together these used 9.1 vCPU-hours."]}}